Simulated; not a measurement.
{"formula": "CsBr", "space_group": "Pm-3m", "property": "the optical frequencies, with the atoms that move in each", "method": {"name": "lattice dynamics at Γ, starting from the crystal as relaxed in B3LYP", "program": "our DFT code", "run_in": "B3LYP", "as_run": ["Our DFT code calculated the vibrations at Γ by perturbation theory in B3LYP, for the relaxed crystal."], "in_general": "The harmonic frequencies at the zone centre of the primitive cell are calculated in the ground state's own method and magnetic order, for a metal or an insulator. They leave out the longitudinal shift, anharmonicity and the rest of the zone, so they can't show that a crystal is stable. Against 15 or more crystals' measurements, r²SCAN's and HSE06's highest frequency was typically 2 or 3% off, more if soft. Our DFT code gives the force constants, or VASP the forces on displaced atoms, from which our own scripts take them. The scripts impose the crystal's symmetry and the acoustic sum rule, and find the modes."}, "notes": ["Our DFT code calculated the vibrations at Γ by perturbation theory in B3LYP, for the relaxed crystal."], "values": {"lowest_optical_vibration_at_Γ_in_cm⁻¹": 51, "highest_vibration_at_Γ_without_the_longitudinal_shift_in_cm⁻¹": 51}, "structure": {"cell": {"a": 4.455}, "sites": [["Cs", "1a", 0, 0, 0], ["Br", "1b", 0.5, 0.5, 0.5]], "relaxed_in": "B3LYP", "starting_structure": "a measured one from the Crystallography Open Database"}, "notes_on_the_results": {"notes": ["Optical vibrations at Γ in cm⁻¹: 51 (×3). Its kinetic energy is 62% Br and 38% Cs. In a polar crystal these are the transverse frequencies.", "Each element's frequency in cm⁻¹, if one of its atoms moved in every primitive cell, all in step, with the other atoms held, as a root mean square over sites and directions: Cs 31 and Br 40. The root mean square of all the frequencies at Γ, with the three acoustic ones as zero, is 36 cm⁻¹."]}, "run_times": {"this_calculation": ["Our DFT code, B3LYP DFPT Γ-point phonons with their ground state (2 atoms, 5×5×5 k-mesh): 26 s on 16 vCPUs (Intel Xeon)."]}}